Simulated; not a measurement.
{"step": "RhO(CH2CHCHCH2)* → RhO* + CH2CHCHCH2*", "face": "Rh(211)", "about": "Part of a network of reactions for the thermal atomic layer deposition of Rh on itself. The slab was cut from the crystal at rev-vdW-DF2's lattice (a = 3.811 Å), and is 8.4 Å thick, with its lowest 50% of atoms held. It has (111) terraces three atoms wide, between (100) steps. In rev-vdW-DF2's tests of this slab with Cl, CO and an adatom, a finer k-mesh than the energies' moved an energy of adsorption by up to 0.02 eV (1.3%), a wider cell (where the site was the same) by 0.006 eV (0.4%), and more held layers by 0.03 eV (1.7%), where the percentages are of those energies' mean size. The clean slab has no moment in rev-vdW-DF2, but r²SCAN+rVV10 has a magnetic state that is 2 meV an atom lower, which isn't used.", "method": "Plane-wave PAW DFT in our DFT code. rev-vdW-DF2 made the structures and vibrations, from starts that learned potentials proposed, and r²SCAN+rVV10, optB88-vdW and RPBE are single points on those structures. optB88-vdW is close kin to rev-vdW-DF2, so their agreement shows little, and RPBE has no dispersion, so it binds large fragments too weakly. A star marks what is adsorbed. Each fragment is alone in its cell on a clean face, where a film that grows is crowded and rough. Energies are electronic, with no zero-point energy unless they say so. The slab is Rh72, with its lowest 36 atoms held, in a cell of 1.07 nm² by 25 Å, with a dipole correction. Its k-mesh is 2×2 shifted for structures and 3×3 for energies, which are extrapolated from a Gaussian smearing of 0.2 eV. Each energy had a search for lower electronic states. rev-vdW-DF2's also tested for a magnet, and the other methods have spin only where it found one. Wavenumbers are with the slab held still, so by the reduced mass the stretch of a bond to one of its atoms is too low, by up to about half where that atom is much the lighter. Reactants and products are each at their lowest found, and apart, from runs that aren't among those timed here. Atoms count as bonded within 1.22 times the sum of their covalent radii plus 0.1 Å, and hollows of different stacking aren't told apart.", "search": "The learned potential PET-MAD began 32 scans, and refined the lowest, which it also tried at 24 other places. Another learned potential climbed from 32 copies of the lowest tops. DFT tried 4 of the lowest paths, and a lower one may exist. Moves between sites and conformers are taken to be faster than the step. One calculator jumped between all these structures, which is the likely cause of any warning on its trajectory's energy.", "known_errors": ["Against 15 barriers of small molecules on Ru, Rh, Ir and NiAl, derived from measurements (three are those of functionals that match molecular beams, one of them RPBE), the mean absolute error was 0.41 eV (46% of the mean size) in rev-vdW-DF2, 0.50 (55%) in r²SCAN+rVV10, 0.35 (39%) in optB88-vdW and 0.16 (18%) in RPBE. On average rev-vdW-DF2 put the 7 from the gas 0.56 eV (77%) too low, the 5 splittings on the surface 0.29 eV (31%) too low and the 3 recombinations 0.28 eV (22%) too high. In rev-vdW-DF2, 29 differences between them of over 0.2 eV (0.87 on average) were 58% off, and 86% had the right sign. So rev-vdW-DF2 missed our pass mark (0.2 eV and 25%, with differences under 50% off and 85% right in sign). RPBE met it. Trends between faces are barely tested. No measured case had a halogen, a precursor or a large ligand, or was on Mo or a silicide.", "In all 26 whole reactions that were checked against tabulated enthalpies (of metal halides, carbonyls and RuO₄), all four methods put the way from the gaseous precursor to the film too far uphill, by a mean 1.6 to 1.9 eV a molecule (47% to 57% of the mean size). Their spread doesn't show this error, and how it's shared among the steps is unknown.", "A random 162 steps were searched again on PET-MAD alone, about three times as hard and from another seed. In rev-vdW-DF2 its top was over 0.1 eV lower (about 14% of a typical barrier) in 24, and that much higher in 11. Only 10 of the lower ones were converged saddles that lead to the products, and those were at most 0.5 eV lower.", "As a test of the program alone, VASP made r²SCAN+rVV10 single points on the same structures for 1099 steps of smaller fragments without spin. Its barriers differed from our DFT code's by a mean 0.004 eV (0.6% of their mean size), and by at most 0.03."], "outcome": "The top is a saddle that was converged on DFT's forces, with a negative curvature along its mode. DFT relaxations from its two sides gave the structures before and after it. Those could stop at 0.05 eV/Å, so either may be a shelf and no true minimum.", "top_above_the_reactants_eV": {"rev-vdW-DF2": 0.33, "r²SCAN+rVV10": 0.39, "optB88-vdW": 0.31, "RPBE": 0.23, "range": "0.16 eV, 51% of their mean size (0.08 eV without RPBE)"}, "reaction_energy_eV": {"rev-vdW-DF2": -0.46, "r²SCAN+rVV10": -0.48, "optB88-vdW": -0.48, "RPBE": -0.62, "range": "0.16 eV, 31% of their mean size (0.02 eV without RPBE)", "signs": "agree"}, "rates": {"about": "By transition-state theory, at kT/h over the highest in free energy of the top and the two sides, with no tunnelling, diffusion or count of equivalent paths. Where two fragments meet, a constant is per site, and is to be multiplied by both coverages. The adsorbate's atoms vibrate harmonically on a rigid slab, with imaginary modes and those under 50 cm⁻¹ raised to that, which understates the entropy of what is loosely bound.", "°C": [200, 300, 400], "forward": {"rev-vdW-DF2_zero_point_change_to_the_top_eV": 0.0, "rev-vdW-DF2_prefactor_over_the_top_at_300_°C_per_s": "1.3e+13", "log10_rate_constant_per_s": {"rev-vdW-DF2": [9.5, 10.2, 10.6], "r²SCAN+rVV10": [8.8, 9.6, 10.2], "optB88-vdW": [9.7, 10.4, 10.8], "RPBE": [10.5, 11.0, 11.4], "range": [1.7, 1.4, 1.2], "range_without_RPBE": [0.9, 0.8, 0.6]}}, "backward": {"rev-vdW-DF2_zero_point_change_to_the_top_eV": -0.02, "rev-vdW-DF2_prefactor_over_the_top_at_300_°C_per_s": "3.8e+12", "log10_rate_constant_per_s": {"rev-vdW-DF2": [4.4, 5.8, 6.8], "r²SCAN+rVV10": [3.5, 5.1, 6.2], "optB88-vdW": [4.4, 5.8, 6.9], "RPBE": [3.7, 5.3, 6.4], "range": [0.9, 0.7, 0.7], "range_without_RPBE": [0.9, 0.7, 0.7]}}}, "in_rev-vdW-DF2": {"apart": {"RhO(CH2CHCHCH2)*": "Rh to 5 Rh; C to 1 Rh (×4); O to 2 Rh", "RhO*": "Rh to 5 Rh; O to 2 Rh", "CH2CHCHCH2*": "C to 2 Rh (×2); C to 1 Rh (×2)"}, "along_the_path": {"before": {"eV_against_the_top_on_the_structures_mesh": -0.09, "parting_Rh1–C2_Å": 2.1, "bonded": "Rh to 5 Rh; C to 1 Rh (×3); O to 1 Rh"}, "top": {"eV_against_the_top_on_the_structures_mesh": 0.0, "parting_Rh1–C2_Å": 2.23, "bonded": "Rh to 5 Rh; C to 1 Rh (×4); O to 1 Rh"}, "after": {"eV_against_the_top_on_the_structures_mesh": -0.36, "parting_Rh1–C2_Å": 3.27, "bonded": "Rh to 5 Rh; C to 1 Rh (×4); O to 1 Rh"}}, "at_the_top": {"bonds_to_the_slab_Å": {"Rh1–Rh(s)": [2.62, 2.63, 2.64, 2.7, 2.72], "C2–Rh(s)": [2.51], "C5–Rh(s)": [2.25], "C7–Rh(s)": [2.12], "C9–Rh(s)": [2.17], "O12–Rh(s)": [1.87]}, "own_bonds_Å": {"Rh1–C2": 2.23, "C2–C5": 1.44, "C5–C7": 1.45, "C7–C9": 1.43, "Rh1–O12": 1.92}, "bader_charge_e": -0.48, "bader_charges_e": {"Rh1": 0.36, "C2": -0.14, "C5": -0.08, "C7": -0.07, "C9": -0.14, "O12": -0.72}, "work_function_eV": {"clean": 5.15, "with_it": 4.67}, "d_band_centre_of_the_bonded_atoms_when_clean_eV": -1.73, "largest_move_of_a_slab_atom_Å": 0.16, "wavenumbers_cm-1": "113i 65 82 109 116 155 190 270 288 341 375 434 446 513 545 681 709 811 870 888 901 920 1011 1148 1167 1187 1281 1383 1400 1447 2873 2937 3013 3024 3072 3074", "structure_Å": "Rh1 0.00 0.00 0.82; C2 0.40 -1.60 2.33; H3 1.27 -0.93 2.52; H4 -0.48 -1.41 2.95; C5 0.71 -2.99 2.12; H6 -0.01 -3.72 2.51; C7 2.07 -3.46 1.93; H8 2.86 -2.70 1.89; C9 2.44 -4.84 2.02; H10 3.50 -5.07 2.21; H11 1.73 -5.57 2.43; O12 -1.78 0.03 1.56; Rh(s) -1.01 0.86 -1.46; Rh(s) 1.10 -0.87 -1.39; Rh(s) 1.40 1.67 -0.66; Rh(s) -2.46 -0.86 0.07; Rh(s) -0.25 -2.60 0.12; Rh(s) 1.79 -4.32 0.02"}}, "run_times": ["a search for a fragment's poses with the learned potential PET-MAD (84 atoms): 682 s on 16 vCPUs (AMD EPYC).", "a search for a step's saddles with the learned potential PET-MAD (84 atoms): 1,324 s on 16 vCPUs (AMD EPYC).", "rev-vdW-DF2 search for a saddle and its ends in our DFT code, with the learned potential PET-MAD choosing the steps, 2 runs (84 atoms): 844 to 2,380 s each on 16 vCPUs (AMD EPYC, Intel Xeon).", "rev-vdW-DF2 relaxation of a slab in our DFT code (72 atoms): 34 s on 16 vCPUs (AMD EPYC).", "rev-vdW-DF2 single point on a slab in our DFT code, with a search for lower electronic states, 3 runs (72 to 84 atoms): 25 to 807 s each on 16 vCPUs (AMD EPYC, Intel Xeon).", "r²SCAN+rVV10 single point on a slab in our DFT code, with a search for lower electronic states, 2 runs (72 to 84 atoms): 122 to 257 s each on 16 vCPUs (AMD EPYC, Intel Xeon).", "optB88-vdW single point on a slab in our DFT code, with a search for lower electronic states, 2 runs (72 to 84 atoms): 38 to 62 s each on 16 vCPUs (AMD EPYC).", "RPBE single point on a slab in our DFT code, with a search for lower electronic states, 2 runs (72 to 84 atoms): 29 to 42 s each on 16 vCPUs (AMD EPYC).", "searches for saddles and their ends with a learned potential, and not DFT (84 atoms): 38 s on one shared H100.", "rev-vdW-DF2 force constants of an adsorbate by finite differences in our DFT code, 2 runs (84 atoms): 746 to 1,356 s each on 16 vCPUs (AMD EPYC, Intel Xeon)."]}